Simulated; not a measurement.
{"material": "amorphous SiO₂/largely crystalline HfO₂ with an oxide layer of 50% Ge and 50% Nb", "family": "dipole layers between amorphous silica and largely crystalline hafnia", "design": {"dopant": "Nb", "codopant": "Ge", "share": 50}, "added_cations_1e14_per_cm2": {"Ge": 3.63, "Nb": 3.63}, "method": "Learned potentials made this structure. NEP89 quenched the two films, and PET-MAD relaxed them, and then, with every mass set to 25 u, melted the middle of the stack at 5000 K, held it at 3200 K for 4.5 ps, cooled it to 1400 K in 9 ps and then to 100 K, and relaxed it. r²SCAN at 500 eV (PAW, Γ point, dipole correction) then relaxed it for up to 12 steps, towards 0.12 eV/Å. Atoms tagged 0 stayed where the potentials put them, and those tagged 2 moved as one body. The undoped stacks' and crystalline oxides' values were calculated beforehand in the DFT code, with the same PAW files. A threshold shift is the vacuum step of a blank, which is the same stack with a layer of HfO₂, less this stack's.", "check_against_measurements": "This method missed its check: for six elements, differences between mean shifts were 0.32 V off, where 0.25 was allowed and predicting no change gives 0.44. That supports a large change's direction, and not its size. The other quantities are unchecked. No measured shift was compared for Ge. No measured shift was compared for Nb.", "limits": "There is no silicon channel, gate metal or fixed charge, and the layer was put at the interface by hand. The potentials have no explicit long-range electrostatics. PET-MAD's energies favour large dipoles more than r²SCAN's do, so it probably exaggerates differences between layers. The slab's free faces can set its gap. The melt's height is fixed by an assumed volume for each oxide, which the added thickness mostly repeats.", "note": "This is one small glass. Its step scatters from glass to glass by 0.6 to 1.2 V, depending on the layer, so only the mean of many is a prediction. A state's shares are as the DFT code divides it among the atoms, and another division would give other shares.", "zero_of_the_shifts": "The blank only adds HfO₂ to HfO₂, which should shift nothing, yet its vacuum step lies 0.26 ± 0.05 V from that of the stack with no layer, for an unknown cause. So the zero of these shifts is unsure by about that much, and those from the blank were mostly more negative than the measured ones. This layer's mean shift is negative from the blank and positive from the stack with no layer, so the calculation doesn't show which way it moves a threshold.", "threshold_shift_of_all_cells_V": {"mean": -0.135, "standard_error": 0.064, "cells": 125, "mean_from_the_stack_with_no_layer": 0.124}, "r2SCAN": {"vacuum_step_hafnia_less_silica_eV": -1.638, "slab_gap_eV": 3.276, "highest_filled_state_shares": {"Si": 0.03, "O": 0.96, "Hf": 0.0, "Ge": 0.0, "Nb": 0.01}, "lowest_empty_state_shares": {"Si": 0.0, "O": 0.32, "Hf": 0.06, "Ge": 0.0, "Nb": 0.61}, "threshold_shift_V": 0.391, "largest_force_left_eV_per_angstrom": 0.032, "dopants": {"Ge": {"effective_coordination_number": 3.98, "oxygen_bond_angstrom": 1.752, "share_of_its_oxygens_on_Si": 0.31, "share_of_its_oxygens_on_Hf": 0.31}, "Nb": {"effective_coordination_number": 4.99, "oxygen_bond_angstrom": 1.938, "share_of_its_oxygens_on_Si": 0.33, "share_of_its_oxygens_on_Hf": 0.57}}, "Si_O_Si_bridges": 40, "oxygens_on_one_Si": 16, "O_O_bonds": 0}, "structure_from_the_learned_potentials": {"cell_angstrom": [10.5, 10.5, 29.0], "elements": "Si O O O O O O Si O Si O O Si O Si Si O O O O O O O Si O Si Si Si O Si O O Si O Si O O O Si Si O O O O O O Si Si O O O O O O Si Si O O O O O Si Si O O O O Si O Si O Si Hf O O Hf O O Hf Hf Hf O O Hf O O Hf O O O O O O Hf Hf O O Hf O O O O O O O O Hf O O Hf O O Hf Hf O O Hf O O O O O O Hf O Hf O O O Hf O O O Hf Hf Hf Hf O O O O O Hf Hf O Ge O Ge O O Nb O Ge O O Nb O Ge O O O O Nb O O O O O Nb O", "tags": "11101010101011101001100101010110001111101001011000011100110100110100000121111222111222112121221211121112111222122122121122212111121221212121222211111111111111111111111111", "positions_angstrom": [[5.35, 2.733, 13.408], [2.91, 1.596, 9.661], [0.134, 5.267, 10.145], [4.388, 4.452, 5.917], [3.132, 9.556, 10.693], [7.135, 4.186, 5.85], [10.27, 2.774, 11.213], [8.097, 5.47, 6.226], [6.889, 4.505, 15.992], [2.338, 1.19, 5.662], [6.332, 1.55, 9.591], [5.652, 2.505, 7.295], [5.695, 7.402, 9.543], [6.83, 6.222, 9.879], [7.754, 4.096, 14.708], [0.326, 8.301, 8.287], [9.724, 6.762, 12.104], [5.387, 7.601, 7.895], [7.51, 8.94, 6.828], [6.719, 8.815, 13.27], [1.65, 7.255, 11.042], [2.685, 3.723, 7.63], [7.8, 0.941, 7.419], [10.14, 3.728, 9.896], [9.202, 10.196, 5.273], [6.971, 9.379, 11.765], [0.176, 9.542, 5.604], [2.725, 8.088, 10.118], [9.549, 5.746, 5.525], [6.47, 1.608, 11.178], [8.435, 3.906, 9.728], [5.148, 8.707, 5.633], [6.307, 1.23, 8.066], [0.181, 9.492, 7.219], [2.383, 0.488, 10.78], [4.561, 0.524, 20.211], [9.99, 7.875, 9.629], [4.132, 7.253, 10.041], [7.422, 4.996, 8.977], [5.132, 10.328, 5.89], [6.849, 2.981, 13.959], [1.743, 5.409, 5.69], [5.978, 4.854, 8.131], [1.897, 8.493, 8.785], [0.517, 6.892, 7.496], [5.465, 2.702, 11.789], [9.245, 6.523, 13.646], [0.481, 6.482, 5.922], [0.49, 7.967, 5.137], [2.345, 2.781, 5.204], [3.814, 0.568, 5.344], [6.414, 8.564, 10.451], [0.757, 0.308, 10.735], [1.796, 3.072, 14.366], [2.765, 4.144, 6.059], [6.256, 7.944, 6.564], [7.988, 1.874, 11.6], [8.864, 7.956, 14.308], [8.501, 5.274, 7.801], [5.995, 0.188, 11.762], [6.557, 0.323, 5.227], [7.849, 10.387, 6.158], [5.176, 0.186, 17.018], [2.86, 0.991, 12.251], [1.267, 0.123, 5.032], [0.694, 2.949, 8.883], [5.297, 0.058, 7.515], [2.272, 2.344, 8.375], [1.971, 1.234, 7.245], [5.749, 4.013, 6.741], [7.004, 6.656, 5.946], [0.104, 6.778, 10.743], [9.908, 2.322, 23.533], [7.065, 7.496, 20.338], [6.569, 4.056, 20.253], [0.471, 5.827, 19.804], [9.243, 2.316, 18.031], [3.51, 4.071, 23.959], [2.068, 7.57, 22.438], [4.659, 5.819, 23.525], [2.784, 4.006, 18.287], [9.754, 7.523, 20.126], [4.522, 9.611, 18.185], [9.906, 5.821, 23.541], [5.908, 5.82, 21.94], [5.95, 0.569, 23.907], [0.206, 2.359, 19.853], [1.639, 2.268, 18.42], [8.759, 7.572, 23.968], [4.6, 7.565, 19.797], [8.762, 0.578, 23.967], [4.114, 2.701, 19.066], [8.76, 4.07, 23.963], [4.657, 9.317, 23.531], [0.428, 9.349, 19.834], [0.658, 9.315, 21.956], [7.012, 5.997, 18.38], [0.765, 6.182, 16.347], [9.909, 6.338, 17.819], [0.701, 4.073, 23.906], [9.132, 3.433, 15.257], [5.047, 6.465, 14.785], [9.884, 4.174, 19.932], [3.186, 9.318, 22.144], [9.728, 0.567, 19.779], [1.943, 9.517, 18.465], [3.018, 7.827, 18.441], [8.437, 2.323, 22.144], [0.702, 0.571, 23.906], [7.323, 7.572, 22.434], [1.95, 4.238, 20.216], [3.51, 7.569, 23.958], [9.909, 9.321, 23.543], [5.718, 5.862, 16.681], [8.436, 9.324, 22.156], [3.182, 5.82, 22.142], [8.419, 0.291, 18.099], [0.665, 2.32, 21.95], [2.001, 5.994, 18.235], [7.138, 0.565, 20.28], [0.656, 5.824, 21.954], [3.189, 2.318, 22.149], [5.951, 4.076, 23.906], [5.851, 2.109, 19.828], [3.511, 0.568, 23.962], [5.765, 9.327, 19.867], [1.705, 0.606, 20.389], [0.879, 4.159, 16.866], [4.618, 5.263, 18.594], [7.324, 0.573, 22.439], [1.825, 7.614, 20.24], [8.435, 5.823, 22.153], [5.95, 7.566, 23.902], [8.44, 7.552, 18.586], [7.321, 4.073, 22.434], [3.063, 0.773, 18.798], [4.657, 2.32, 23.538], [6.338, 1.093, 17.847], [5.911, 2.326, 21.955], [7.18, 9.178, 18.458], [0.7, 7.572, 23.916], [5.911, 9.316, 21.949], [2.072, 4.069, 22.433], [2.074, 0.569, 22.435], [4.811, 1.33, 14.059], [3.592, 0.152, 13.622], [7.136, 7.438, 16.334], [3.078, 4.164, 14.839], [3.78, 4.273, 16.444], [3.774, 8.888, 13.767], [3.554, 7.48, 15.064], [9.678, 9.163, 18.156], [10.089, 2.947, 16.625], [2.46, 5.839, 14.743], [3.849, 1.087, 16.912], [5.854, 5.861, 19.867], [4.3, 7.386, 16.888], [1.115, 1.471, 14.612], [4.355, 3.964, 13.705], [8.542, 9.885, 11.594], [0.297, 1.432, 16.129], [10.368, 1.059, 13.425], [7.382, 8.874, 15.139], [8.288, 10.199, 16.079], [1.976, 7.81, 16.298], [5.664, 9.808, 15.773], [8.078, 5.365, 13.724], [10.384, 5.993, 14.645], [9.698, 1.006, 11.709], [2.251, 0.193, 14.747]]}, "structure_after_r2SCAN": {"cell_angstrom": [10.5, 10.5, 29.0], "elements": "Si O O O O O O Si O Si O O Si O Si Si O O O O O O O Si O Si Si Si O Si O O Si O Si O O O Si Si O O O O O O Si Si O O O O O O Si Si O O O O O Si Si O O O O Si O Si O Si Hf O O Hf O O Hf Hf Hf O O Hf O O Hf O O O O O O Hf Hf O O Hf O O O O O O O O Hf O O Hf O O Hf Hf O O Hf O O O O O O Hf O Hf O O O Hf O O O Hf Hf Hf Hf O O O O O Hf Hf O Ge O Ge O O Nb O Ge O O Nb O Ge O O O O Nb O O O O O Nb O", "tags": "11101010101011101001100101010110001111101001011000011100110100110100000121111222111222112121221211121112111222122122121122212111121221212121222211111111111111111111111111", "positions_angstrom": [[5.306, 3.005, 13.312], [2.912, 1.604, 9.648], [0.095, 5.316, 10.197], [4.388, 4.452, 5.917], [3.081, 9.596, 10.726], [7.135, 4.186, 5.85], [10.244, 2.82, 11.207], [8.097, 5.47, 6.226], [6.868, 4.77, 15.988], [2.338, 1.19, 5.662], [6.408, 1.596, 9.579], [5.652, 2.505, 7.295], [5.674, 7.443, 9.544], [6.814, 6.267, 9.864], [7.693, 4.391, 14.661], [0.326, 8.301, 8.287], [9.681, 6.955, 12.087], [5.387, 7.601, 7.895], [7.51, 8.94, 6.828], [6.646, 8.975, 13.246], [1.628, 7.298, 11.047], [2.685, 3.723, 7.63], [7.8, 0.941, 7.419], [10.128, 3.779, 9.895], [9.202, 10.196, 5.273], [6.9, 9.498, 11.725], [0.176, 9.542, 5.604], [2.707, 8.129, 10.132], [9.549, 5.746, 5.525], [6.459, 1.72, 11.17], [8.419, 3.944, 9.74], [5.148, 8.707, 5.633], [6.307, 1.23, 8.066], [0.181, 9.492, 7.219], [2.344, 0.536, 10.779], [4.468, 0.879, 20.113], [9.969, 7.909, 9.612], [4.115, 7.3, 10.048], [7.412, 5.028, 8.978], [5.132, 10.328, 5.89], [6.778, 3.312, 13.889], [1.743, 5.409, 5.69], [5.978, 4.854, 8.131], [1.893, 8.507, 8.785], [0.517, 6.892, 7.496], [5.458, 2.864, 11.702], [9.185, 6.806, 13.625], [0.481, 6.482, 5.922], [0.49, 7.967, 5.137], [2.345, 2.781, 5.204], [3.814, 0.568, 5.344], [6.368, 8.633, 10.438], [0.719, 0.362, 10.734], [1.735, 3.342, 14.283], [2.765, 4.144, 6.059], [6.256, 7.944, 6.564], [7.952, 1.967, 11.688], [8.836, 8.256, 14.276], [8.501, 5.274, 7.801], [5.914, 0.304, 11.714], [6.557, 0.323, 5.227], [7.849, 10.387, 6.158], [5.087, 0.515, 16.923], [2.825, 1.135, 12.207], [1.267, 0.123, 5.032], [0.691, 2.989, 8.893], [5.297, 0.058, 7.515], [2.272, 2.344, 8.375], [1.971, 1.234, 7.245], [5.749, 4.013, 6.741], [7.004, 6.656, 5.946], [0.078, 6.845, 10.748], [9.773, 2.699, 23.446], [6.965, 7.868, 20.257], [6.481, 4.42, 20.189], [0.378, 6.196, 19.713], [9.17, 2.678, 17.915], [3.375, 4.448, 23.872], [1.933, 7.946, 22.35], [4.524, 6.196, 23.438], [2.703, 4.348, 18.199], [9.655, 7.893, 20.049], [4.432, 9.944, 18.097], [9.771, 6.198, 23.454], [5.773, 6.197, 21.854], [5.815, 0.946, 23.82], [0.109, 2.74, 19.755], [1.552, 2.624, 18.335], [8.624, 7.949, 23.881], [4.516, 7.906, 19.7], [8.627, 0.955, 23.88], [4.02, 3.051, 18.991], [8.624, 4.447, 23.876], [4.522, 9.694, 23.444], [0.33, 9.726, 19.737], [0.523, 9.692, 21.869], [6.959, 6.338, 18.328], [0.724, 6.512, 16.285], [9.868, 6.725, 17.745], [0.566, 4.45, 23.819], [9.091, 3.707, 15.129], [5.036, 6.736, 14.739], [9.778, 4.556, 19.823], [3.051, 9.695, 22.056], [9.626, 0.943, 19.683], [1.852, 9.877, 18.372], [2.936, 8.184, 18.338], [8.302, 2.699, 22.057], [0.567, 0.948, 23.819], [7.188, 7.948, 22.347], [1.83, 4.581, 20.134], [3.375, 7.946, 23.871], [9.774, 9.698, 23.456], [5.68, 6.144, 16.632], [8.302, 9.7, 22.07], [3.047, 6.197, 22.055], [8.332, 0.66, 17.988], [0.53, 2.697, 21.863], [1.947, 6.331, 18.168], [7.026, 0.937, 20.2], [0.521, 6.201, 21.867], [3.054, 2.695, 22.062], [5.816, 4.453, 23.819], [5.755, 2.478, 19.742], [3.376, 0.944, 23.875], [5.674, 9.686, 19.775], [1.598, 0.975, 20.298], [0.812, 4.496, 16.786], [4.56, 5.579, 18.517], [7.189, 0.949, 22.352], [1.729, 7.99, 20.142], [8.3, 6.2, 22.066], [5.815, 7.943, 23.815], [8.36, 7.918, 18.502], [7.186, 4.45, 22.347], [2.969, 1.127, 18.708], [4.522, 2.696, 23.451], [6.249, 1.424, 17.749], [5.776, 2.703, 21.868], [7.106, 9.543, 18.39], [0.565, 7.949, 23.828], [5.776, 9.692, 21.862], [1.937, 4.446, 22.346], [1.938, 0.945, 22.348], [4.798, 1.607, 13.995], [3.602, 0.393, 13.594], [7.104, 7.751, 16.31], [3.025, 4.44, 14.739], [3.713, 4.545, 16.356], [3.752, 9.134, 13.697], [3.538, 7.754, 15.01], [9.592, 9.534, 18.065], [10.046, 3.266, 16.51], [2.43, 6.128, 14.675], [3.772, 1.433, 16.833], [5.77, 6.229, 19.79], [4.266, 7.668, 16.836], [1.11, 1.714, 14.562], [4.28, 4.221, 13.578], [8.474, 9.981, 11.552], [0.266, 1.739, 16.068], [10.374, 1.156, 13.419], [7.323, 9.16, 15.089], [8.193, 10.532, 15.983], [1.961, 8.127, 16.226], [5.568, 10.09, 15.702], [7.988, 5.692, 13.721], [10.327, 6.27, 14.611], [9.668, 1.074, 11.717], [2.285, 0.476, 14.746]]}, "run_times": ["melt and quench of 2 cells with the learned potential PET-MAD, 64 runs (170 atoms): 2,487 to 5,472 s each on 4 vCPUs (AMD EPYC, Intel Xeon).", "r²SCAN relaxation, 128 runs (170 atoms): 121 to 1,749 s each on 16 vCPUs (AMD EPYC, Intel Xeon).", "HSE06 single point, 4 runs (170 atoms): 461 to 986 s each on 16 vCPUs (AMD EPYC, Intel Xeon)."]}